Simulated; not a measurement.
{"formula": "Ca2PdPt4Ge3", "space_group": "P-4m2", "property": "Bader charges", "method": {"name": "r²SCAN, with Bader's analysis of the density", "program": "our DFT code", "known_error": "In our tests on over 100 crystals, our DFT code's and VASP's mean charges of an element differed by 0.01 e in the median, and by about 0.3 e at most, in perchlorates, where our DFT code's match a calculation with all the electrons."}, "notes": ["Sites are numbered by element in the order of the structure's list, and are given only where an element's atoms differ by 0.05 e or more.", "A Bader charge is not an oxidation state: in a salt it's usually smaller, and in an alloy it also counts how the atoms share the space.", "Our own script averages the atoms' charges, and gives any maximum of the density on a bond between two like atoms of a non-metal or metalloid to those atoms.", "Electrons between the atoms, as in an electride, count as an atom's unless the density has a maximum there.", "The values leave out spin–orbit coupling."], "structure": {"cell": {"a": 4.077, "c": 11.124}, "sites": [["Ca", "2g", 0, 0.5, 0.2428], ["Pd", "1a", 0, 0, 0], ["Pt", "1c", 0.5, 0.5, 0.5], ["Pt", "1d", 0, 0, 0.5], ["Pt", "2g", 0, 0.5, 0.8481], ["Ge", "1b", 0.5, 0.5, 0], ["Ge", "2g", 0, 0.5, 0.6343]], "relaxed_in": "r²SCAN", "starting_structure": "a calculated one from the Alexandria database"}, "values": {"mean_charges_e": {"Ca": 1.45, "Pd": -0.25, "Pt": -0.92, "Ge": 0.34}, "charges_of_unlike_sites_e": {"Pt1": -0.74, "Pt2": -0.74, "Pt3": -1.1, "Ge1": 0.28, "Ge2": 0.38}, "mean_basin_volumes_Å3": {"Ca": 13.1, "Pd": 18.3, "Pt": 23.0, "Ge": 16.1}}, "ground_state": {"method": "r²SCAN", "program": "our DFT code", "energy_above_hull_meV_per_atom": 50, "magnetic_order": "none"}, "run_times": {"this_property": ["Our DFT code, r²SCAN single point with Bader charges (10 atoms, 432 k-points): 40 s on 4 vCPUs (AMD EPYC)."]}}